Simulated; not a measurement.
{"formula": "K2ScSbTe4", "space_group": "P2/m", "property": "band gap", "method": {"name": "HSE06, without phonons or spin–orbit coupling, but for the values that name the coupling", "program": "dft", "known_error": "In our tests on 150 semiconductors to which it gave 1 to 4 eV, HSE06 missed the measured gap by 0.3 eV on average, and was up to about 1 eV too narrow in ionic ones."}, "notes": ["The change that spin–orbit coupling makes to the gap is from HSE06 made self-consistent with it.", "In our tests on 16 gaps under 4 eV, HSE06 with the coupling was 0.2 eV narrower than measured on average, and it can be 1 eV narrower in an ionic crystal.", "Coordinates of k are in the reciprocal axes of the conventional cell."], "structure": {"cell": {"a": 7.628, "b": 4.361, "c": 8.443, "beta": 107.07}, "sites": [["K", "1a", 0, 0, 0], ["K", "1e", 0.5, 0.5, 0], ["Sc", "1f", 0, 0.5, 0.5], ["Sb", "1g", 0.5, 0, 0.5], ["Te", "2m", 0.2251, 0, 0.701], ["Te", "2n", 0.2541, 0.5, 0.2946]], "relaxed_in": "r²SCAN+rVV10", "starting_structure": "a calculated one from the Alexandria database"}, "values": {"band_gap_eV": 1.69, "gap_type": "direct", "valence_top_at": "zone-boundary point k = (0.5, 0, 0)", "conduction_bottom_at": "zone-boundary point k = (0.5, 0, 0)", "least_direct_gap_eV": 1.69, "band_gap_with_spin_orbit_eV": 1.49, "least_direct_gap_with_spin_orbit_eV": 1.49}, "ground_state": {"method": "r²SCAN+rVV10", "program": "dft", "energy_above_hull_meV_per_atom": 1, "band_gap_eV": 1.41, "band_gap_with_spin_orbit_eV": 1.24, "magnetic_order": "none"}, "run_times": {"this_property": ["HSE06 single point with band energies, 2 runs (8 atoms): 17 s (18 k-points, bands at 1 k-point) and 26 s (54 k-points, bands at 8 k-points) on 16 vCPUs (Intel Xeon).", "HSE06+SOC single point with band energies (8 atoms, 18 k-points, bands at 1 k-point): 37 s on 16 vCPUs (AMD EPYC).", "Together these used 21 vCPU-minutes."]}}